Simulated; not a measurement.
{"material": "amorphous As₂₀Te₈₀", "nominal_atomic_percent": {"As": 20.0, "Te": 80.0}, "how_its_cells_were_made": "A learned potential (a NEP) cooled 6 melts of about 100 atoms (starting temperature 1200 K) at 0.7 K/ps, under 0.3 GPa, and another, PET-MAD, annealed them. VASP, in r²SCAN+rVV10 without spin, then relaxed each glass's atoms and volume at 0 K. The melts were cooled under a load, which was chosen to bring six trial glasses near their measured densities. So fast a quench leaves more disorder than a real glass has, and the composition may really crystallise or unmix.", "cell": "Number 6 of 6. One cell's values scatter about the glass's.", "atoms_in_the_cell": {"As": 20, "Te": 80}, "structure": {"method": "A learned potential's quench, last relaxed in r²SCAN+rVV10 by our DFT code.", "cubic_cell_side_angstrom": 15.121, "positions_angstrom": {"As": [[8.98, 4.62, 10.64], [9.65, 7.97, 8.39], [0.86, 1.13, 0.08], [0.83, 3.19, 6.52], [12.51, 3.08, 3.16], [12.83, 10.27, 8.69], [1.03, 11.43, 7.02], [13.79, 12.04, 7.2], [10.28, 7.44, 0.99], [7.95, 8.41, 4.88], [5.67, 3.49, 10.69], [0.36, 9.07, 6.9], [0.07, 9.95, 14.27], [10.06, 11.02, 5.89], [13.01, 14.82, 14.52], [4.32, 1.37, 7.77], [2.24, 5.3, 14.9], [9.06, 10.32, 3.69], [1.69, 11.46, 9.41], [5.82, 1.15, 9.74]], "Te": [[5.25, 5.48, 4.96], [6.68, 6.61, 8.7], [6.18, 6.8, 12.36], [15.04, 0.01, 9.91], [4.49, 4.87, 8.8], [15.01, 5.76, 6.7], [12.11, 5.59, 3.8], [0.25, 5.44, 9.9], [14.64, 12.39, 10.69], [1.75, 11.09, 2.23], [13.34, 15.11, 7.11], [2.68, 7.86, 6.99], [4.24, 10.11, 7.62], [11.88, 3.45, 0.64], [7.92, 12.79, 11.35], [11.09, 5.28, 9.15], [0.27, 2.69, 13.21], [8.08, 5.52, 6.37], [1.29, 0.13, 5.73], [14.72, 5.47, 14.57], [2.98, 4.99, 3.35], [10.1, 3.14, 12.51], [6.15, 7.83, 14.98], [14.11, 9.33, 11.95], [9.97, 1.98, 5.87], [5.57, 8.79, 3.88], [14.35, 15.05, 2.81], [5.83, 11.52, 3.27], [12.76, 1.04, 11.24], [1.16, 14.04, 13.69], [7.02, 12.2, 13.98], [5.86, 4.53, 1.52], [4.17, 11.07, 11.94], [4.12, 0.24, 11.53], [3.45, 3.08, 12.08], [1.67, 3.08, 9.05], [9.19, 12.93, 0.38], [5.38, 12.92, 10.19], [14.98, 9.12, 4.31], [10.85, 0.94, 0.3], [9.41, 4.18, 3.92], [11.31, 11.27, 14.46], [6.84, 1.18, 14.68], [12.95, 5.47, 11.21], [6.51, 2.76, 3.55], [15.1, 5.89, 3.83], [8.9, 0.68, 11.77], [8.34, 6.49, 2.47], [3.52, 1.42, 4.46], [0.02, 3.1, 3.12], [2.87, 6.74, 12.76], [12.16, 14.53, 4.51], [2.64, 14.42, 8.08], [11.8, 8.5, 6.97], [11.97, 13.33, 12.61], [7.7, 3.78, 14.55], [3.38, 1.74, 0.3], [13.37, 2.81, 6.88], [10.76, 11.71, 9.31], [5.79, 0.08, 6.0], [9.98, 9.31, 10.64], [5.17, 9.09, 10.11], [2.63, 9.19, 14.08], [7.87, 14.29, 7.89], [2.95, 12.54, 0.02], [13.08, 12.94, 1.23], [1.14, 8.97, 10.27], [7.99, 9.98, 7.19], [7.82, 0.61, 2.08], [3.34, 12.12, 4.26], [9.04, 6.7, 12.31], [14.08, 8.08, 0.57], [8.58, 9.12, 14.87], [10.55, 0.43, 9.52], [9.23, 13.61, 5.57], [2.79, 7.15, 1.55], [3.56, 14.86, 2.18], [11.24, 9.18, 2.73], [8.17, 2.98, 7.66], [13.2, 11.52, 4.7]]}}, "density": {"method": "The volume that VASP's r²SCAN+rVV10 gave after the learned potential's quench.", "known_error": "It was about 4% under the measured density in 32 chalcogenide glasses and films.", "g_per_cm3": 5.62}, "thermal_conductivity": {"method": "Calculated by the harmonic theory of Allen and Feldman, in r²SCAN+rVV10 without spin, by our plane-wave PAW DFT code. That relaxed the cell's atoms again at its volume, to 0.003 eV/Å, and found its force constants by perturbation theory, at 300 eV and Γ. They were interpolated to 4×4×4 wavevectors. The long-ranged forces of the Born charges are left out in this cell, where the filled and empty levels at that k-point, which may be a defect's, lie within 0.5 eV, and the levels there are smeared by 0.05 eV. A mode's diffusivity sums its couplings to the others by the heat flux, and we gave that sum's delta function a Gaussian's standard deviation of 0.26 meV, which is four spacings of the lower half of the modes. The modes have Bose–Einstein statistics, and the structure is frozen at every temperature. Anharmonicity, the long free paths of sound waves, any electrons' heat and a film's interfaces are left out.", "known_error": "It usually reads low, and it failed its check on changes. For about 35 chalcogenide glasses and films at room temperature, it gave a median of about 0.75 of the measured value, and 0.6 to 1.15 for eight in ten. Most bulk selenides read about 0.7, as did Ge₂Sb₂Te₅, the best-measured film, while one laboratory's films and two Te-rich glasses mostly read high. It followed the changes among bulk Ge–Ga–Se glasses, but among like tellurides it did worse than assuming none. Other temperatures are unchecked, and many such glasses soften or crystallise below 600 K.", "at_300_k_w_per_m_k": 0.136, "along_x_y_and_z_at_300_k_w_per_m_k": [0.138, 0.147, 0.124], "by_temperature_w_per_m_k": {"100 K": 0.13, "150 K": 0.134, "200 K": 0.135, "250 K": 0.136, "300 K": 0.136, "400 K": 0.137, "500 K": 0.137, "600 K": 0.137}}, "run_times": ["r²SCAN+rVV10 relaxation, perturbation theory and Allen–Feldman sums in our DFT code (100 atoms): 3,250 s on 16 vCPUs (AMD EPYC)."]}